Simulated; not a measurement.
{"formula": "Pt13In9", "space_group": "C2/m", "property": "electric field gradients and quadrupole couplings", "method": {"name": "r²SCAN", "program": "dft", "known_error": "These runs use's own PAW data, which differ from the ground state's."}, "notes": ["The gradients are for atoms at rest. Vzz is the tensor's principal value of largest size. A coupling is the size of eQVzz/h, for the isotope's tabulated quadrupole moment Q (Stone, IAEA, INDC(NDS)-0833, 2021). A site's number counts its element's sites in the structure's order.", "Spin–orbit coupling is left out, which can move the gradients at and beside Pt and In. In our tests it moved some heavy elements' by next to nothing, and Bi's in Bi₂Se₃ by over half."], "structure": {"cell": {"a": 11.259, "b": 8.88, "c": 9.565, "beta": 125.53}, "sites": [["Pt", "2a", 0, 0, 0], ["Pt", "4f", 0.25, 0.25, 0.5], ["Pt", "4h", 0, 0.2459, 0.5], ["Pt", "4i", 0.2553, 0, 0.0063], ["Pt", "4i", 0.4556, 0, 0.6784], ["Pt", "8j", 0.1989, 0.2587, 0.1587], ["In", "2b", 0, 0.5, 0], ["In", "4i", 0.1797, 0, 0.6209], ["In", "4i", 0.2979, 0, 0.3342], ["In", "8j", 0.0366, 0.2125, 0.8095]], "relaxed_in": "r²SCAN", "starting_structure": "a calculated one from the Materials Project"}, "values": {"sites": {"Pt1": {"Vzz_1e21_V_per_m2": 17.3, "asymmetry": 0.48, "Vzz_axis": "at 52° to its shortest bond (to In)"}, "Pt2": {"Vzz_1e21_V_per_m2": 18.5, "asymmetry": 0.74, "Vzz_axis": "at 80° to its shortest bond (to Pt)"}, "Pt3": {"Vzz_1e21_V_per_m2": -16.9, "asymmetry": 0.35, "Vzz_axis": "along a (towards a neighbouring Pt)"}, "Pt4": {"Vzz_1e21_V_per_m2": -8.72, "asymmetry": 0.3, "Vzz_axis": "along a (along its bonds to In and Pt)"}, "Pt5": {"Vzz_1e21_V_per_m2": 15.3, "asymmetry": 0.02, "Vzz_axis": "at 59° to its shortest bond (to In)"}, "Pt6": {"Vzz_1e21_V_per_m2": 14.7, "asymmetry": 0.22, "Vzz_axis": "at 63° to its shortest bond (to In)"}, "In1": {"Vzz_1e21_V_per_m2": -11.8, "asymmetry": 0.13, "isotope": "115In", "quadrupole_coupling_size_MHz": 220, "highest_NQR_line_MHz": 36.6}, "In2": {"Vzz_1e21_V_per_m2": -17.7, "asymmetry": 0.56, "isotope": "115In", "quadrupole_coupling_size_MHz": 330, "highest_NQR_line_MHz": 53.6}, "In3": {"Vzz_1e21_V_per_m2": 15.2, "asymmetry": 0.07, "isotope": "115In", "quadrupole_coupling_size_MHz": 283, "highest_NQR_line_MHz": 47.2}, "In4": {"Vzz_1e21_V_per_m2": -14.5, "asymmetry": 0.78, "isotope": "115In", "quadrupole_coupling_size_MHz": 272, "highest_NQR_line_MHz": 43.0}}}, "ground_state": {"method": "r²SCAN", "program": "dft", "energy_above_hull_meV_per_atom": 59, "magnetic_order": "none"}, "notes_on_the_results": {"notes": ["By Löwdin's projections in the DFT code, Pt1's d orbitals hold 9.10 electrons, and dxy + dx²−y² − (dxz + dyz)/2 − dz² is −0.06, with z along the axis of Vzz; Pt2's d orbitals hold 9.11 electrons, and dxy + dx²−y² − (dxz + dyz)/2 − dz² is −0.08, with z along the axis of Vzz; Pt3's d orbitals hold 9.10 electrons, and dxy + dx²−y² − (dxz + dyz)/2 − dz² is +0.06, with z along the axis of Vzz. These counts move charge from anions to cations, so they compare only between sites with like neighbours, and to about 0.03 electron. A positive imbalance makes Vzz more positive, but uneven p orbitals, which aren't counted, often outweigh it.", "The gradient at Pt1, Pt2, Pt3, Pt4, Pt5 and Pt6 is what is left of large parts that cancel.", "At In1, In2, In3 and In4, a coarser mesh of k-points may change the gradient by up to a quarter, or by 0.04 × 10²¹ V/m² where it is small.", "We haven't compared a gradient at Pt1, Pt2, Pt3, Pt4, Pt5 and Pt6 with measurement, so the known error doesn't cover it."]}, "run_times": {"this_property": ["r²SCAN single point with electric field gradients (22 atoms, 490 k-points): 80 s on 16 vCPUs (Intel Xeon).", "r²SCAN single point with electric field gradients on a coarser k-mesh as a check (22 atoms, 245 k-points): 26 s on 16 vCPUs (Intel Xeon).", "r²SCAN single point (22 atoms, 245 k-points): 39 s on 16 vCPUs (AMD EPYC).", "Together these used 39 vCPU-minutes."]}}